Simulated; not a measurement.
{"formula": "Sr3WO6", "space_group": "C2/m", "property": "infrared spectrum", "method": {"name": "r²SCAN, from the harmonic vibrations at Γ and the Born charges", "program": "dft", "known_error": "In our tests of r²SCAN on 200 measured infrared and Raman lines of 41 crystals, half of the frequencies were within 1.6% and nine in ten within 7%, soft ones worst, but no intensity was compared with a measurement."}, "notes": ["By symmetry, the optical modes are 7Ag + 5Bg, seen in Raman spectra alone; and 6Au + 9Bu, seen in infrared spectra alone.", "Only a few kinds of bond are examined in naming a mode's motion, so it may also stretch others.", "The lines are at their harmonic, transverse frequencies. Stability away from Γ wasn't calculated. Intensities are areas, averaged over directions and for a mole of the formula as it's written. A relative one has the largest as 100, and is null where symmetry forbids the line. Brackets give the direction of the field that is absorbed. Only the main shares of the kinetic energy are given.", "The values leave out spin–orbit coupling.", "The remaining notes are on the crystal's structure and ground state.", "In a wide-gap oxide of Ti, V, Nb, Ta, Mo or W, the gap in r²SCAN is typically 0 to 15% below the measured edge of absorption, by our tests."], "caution": "Some of these results are doubtful; see the notes after them.", "values": {"infrared_active_lines": 15, "strongest_line_cm-1": 544, "its_intensity_km_per_mol": 1604, "total_intensity_km_per_mol": 10098, "highest_polar_longitudinal_frequency_cm-1": 723, "lines": [{"frequency_cm-1": 56, "symmetry": "Au (∥ b)", "relative_intensity": 21, "raman_active": false, "kinetic_energy": "O 49%, Sr 41%"}, {"frequency_cm-1": 76, "symmetry": "Bg", "relative_intensity": null, "raman_active": true, "kinetic_energy": "Sr 66%, O 34%"}, {"frequency_cm-1": 131, "symmetry": "Bg", "relative_intensity": null, "raman_active": true, "kinetic_energy": "O 100%", "motion": "turns WO₆ groups"}, {"frequency_cm-1": 133, "symmetry": "Ag", "relative_intensity": null, "raman_active": true, "kinetic_energy": "Sr 100%"}, {"frequency_cm-1": 138, "symmetry": "Bu (⊥ b)", "relative_intensity": 15, "raman_active": false, "kinetic_energy": "Sr 73%, W 16%"}, {"frequency_cm-1": 153, "symmetry": "Ag", "relative_intensity": null, "raman_active": true, "kinetic_energy": "Sr 99%"}, {"frequency_cm-1": 154, "symmetry": "Bu (⊥ b)", "relative_intensity": 25, "raman_active": false, "kinetic_energy": "Sr 64%, O 18%, W 18%"}, {"frequency_cm-1": 160, "symmetry": "Au (∥ b)", "relative_intensity": 6, "raman_active": false, "kinetic_energy": "Sr 70%, O 30%"}, {"frequency_cm-1": 161, "symmetry": "Bu (⊥ b)", "relative_intensity": 6, "raman_active": false, "kinetic_energy": "Sr 82%"}, {"frequency_cm-1": 181, "symmetry": "Bg", "relative_intensity": null, "raman_active": true, "kinetic_energy": "O 67%, Sr 33%", "motion": "turns WO₆ groups"}, {"frequency_cm-1": 199, "symmetry": "Bu (⊥ b)", "relative_intensity": 19, "raman_active": false, "kinetic_energy": "Sr 68%, W 20%"}, {"frequency_cm-1": 201, "symmetry": "Au (∥ b)", "relative_intensity": 11, "raman_active": false, "kinetic_energy": "O 61%, Sr 24%, W 16%"}, {"frequency_cm-1": 259, "symmetry": "Au (∥ b)", "relative_intensity": 2, "raman_active": false, "kinetic_energy": "O 87%", "motion": "bends WO₆ groups"}, {"frequency_cm-1": 261, "symmetry": "Ag", "relative_intensity": null, "raman_active": true, "kinetic_energy": "O 98%", "motion": "turns WO₆ groups"}, {"frequency_cm-1": 284, "symmetry": "Au (∥ b)", "relative_intensity": 68, "raman_active": false, "kinetic_energy": "O 59%, W 38%", "motion": "bends WO₆ groups"}, {"frequency_cm-1": 288, "symmetry": "Bu (⊥ b)", "relative_intensity": 35, "raman_active": false, "kinetic_energy": "O 68%, W 23%", "motion": "bends WO₆ groups"}, {"frequency_cm-1": 319, "symmetry": "Bu (⊥ b)", "relative_intensity": 61, "raman_active": false, "kinetic_energy": "O 84%", "motion": "bends WO₆ groups"}, {"frequency_cm-1": 327, "symmetry": "Bu (⊥ b)", "relative_intensity": 95, "raman_active": false, "kinetic_energy": "O 74%, W 21%", "motion": "bends WO₆ groups"}, {"frequency_cm-1": 419, "symmetry": "Bg", "relative_intensity": null, "raman_active": true, "kinetic_energy": "O 100%", "motion": "bends WO₆ groups"}, {"frequency_cm-1": 425, "symmetry": "Ag", "relative_intensity": null, "raman_active": true, "kinetic_energy": "O 100%", "motion": "bends WO₆ groups"}, {"frequency_cm-1": 448, "symmetry": "Ag", "relative_intensity": null, "raman_active": true, "kinetic_energy": "O 100%", "motion": "bends WO₆ groups"}, {"frequency_cm-1": 522, "symmetry": "Bu (⊥ b)", "relative_intensity": 82, "raman_active": false, "kinetic_energy": "O 97%", "motion": "stretches W–O antisymmetrically"}, {"frequency_cm-1": 544, "symmetry": "Au (∥ b)", "relative_intensity": 100, "raman_active": false, "kinetic_energy": "O 97%", "motion": "stretches W–O antisymmetrically"}, {"frequency_cm-1": 574, "symmetry": "Bu (⊥ b)", "relative_intensity": 82, "raman_active": false, "kinetic_energy": "O 97%", "motion": "stretches W–O antisymmetrically"}, {"frequency_cm-1": 581, "symmetry": "Ag", "relative_intensity": null, "raman_active": true, "kinetic_energy": "O 100%", "motion": "stretches W–O antisymmetrically"}, {"frequency_cm-1": 593, "symmetry": "Bg", "relative_intensity": null, "raman_active": true, "kinetic_energy": "O 100%", "motion": "stretches W–O antisymmetrically"}, {"frequency_cm-1": 810, "symmetry": "Ag", "relative_intensity": null, "raman_active": true, "kinetic_energy": "O 100%", "motion": "stretches W–O symmetrically"}]}, "structure": {"cell": {"a": 10.099, "b": 5.902, "c": 5.984, "beta": 123.55}, "sites": [["Sr", "2a", 0, 0, 0], ["Sr", "4i", 0.2445, 0, 0.7233], ["W", "2d", 0, 0.5, 0.5], ["O", "4i", 0.2878, 0, 0.1789], ["O", "8j", 0.0637, 0.2712, 0.3479]], "relaxed_in": "r²SCAN", "starting_structure": "a calculated one from the Alexandria database"}, "ground_state": {"method": "r²SCAN", "program": "dft", "energy_above_hull_meV_per_atom": 25, "magnetic_order": "none"}, "notes_on_the_results": {"notes": ["The second strongest line, at 327 cm⁻¹, is 95% as strong as the strongest, so a small error could make them change places.", "The Born charges, as means over directions and each element's atoms, are 2.65 for Sr, 7.22 for W and −2.53 for O. A line's dipole needn't follow from the mean Born charges, since their principal values run from −4.27 to −1.55 for O.", "The remaining notes are on the crystal's structure and ground state.", "The crystal lies 25 meV per atom above another structure of this formula, one from the Materials Project in space group P1."]}, "run_times": {"this_property": ["r²SCAN DFPT Γ-point phonons, permittivity and Born charges with their ground state (10 atoms, 4×4×4 k-mesh, further k-points of its own for the field's response): 22 s on 16 vCPUs (AMD EPYC)."]}}